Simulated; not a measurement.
{"formula": "CaY2Zn2", "space_group": "P4/mbm", "property": "magnetic ground state among collinear orders", "method": {"name": "r²SCAN", "program": "dft", "known_error": "On metals with no moment on V to Ni or in an f shell in our tests, it told rightly whether a magnet has a net moment or is an antiferromagnet in 4 of 7, gave moments to 7 of 18 that have no magnetic order, and made weak magnets' moments several times too large. Its competing phases and elements may have used any of our builds. Put on one zero, their energies agreed within 0.13 meV per atom in nine of ten, but about one magnetic run in fifty ended in another state."}, "notes": ["The moments are spins alone, and a site's is that within a sphere whose radius is about 0.4 of its atom's shortest bond."], "caution": "Some of these results are doubtful; see the notes after them.", "values": {"magnetic_order": "antiferromagnetic", "kind_of_order_is_decided_in_this_method": true, "net_moment_μB_per_formula_unit": 0.0, "site_moments_μB": {"Y": [0.14, -0.14], "Zn": [0.05, -0.05]}, "list_of_orders": [{"order": "the ground state's order", "energy_meV_per_magnetic_atom": -6.5}, {"order": "parallel spins", "energy_meV_per_magnetic_atom": 0}, {"order": "no moments", "energy_meV_per_magnetic_atom": 4.8}]}, "structure": {"cell": {"a": 8.229, "c": 3.846}, "sites": [["Ca", "2a", 0, 0, 0], ["Y", "4h", 0.1635, 0.6635, 0.5], ["Zn", "4g", 0.3718, 0.8718, 0]], "relaxed_in": "r²SCAN", "starting_structure": "a calculated one from the Alexandria database"}, "ground_state": {"method": "r²SCAN", "program": "dft", "energy_above_hull_meV_per_atom": 79}, "notes_on_the_results": {"notes": ["By their coarse meshes of k-points, the list's energies can be several meV off.", "Spins are opposed in all of the Y–Y pairs at 3.81 Å and in none at 3.85 Å. The spins form alternating (100) layers, 1.4 to 2.7 Å apart. DFT often gives a metal weak moments that the real one lacks, so this one's may not be real.", "This is the lowest state found from seven collinear starts. The list's distances and energies, per Y, are from rougher runs with fewer k-points, on the structure relaxed from parallel spins. With the two compared states relaxed and with the full k-points, this state lies 5.4 meV per Y below parallel spins. Most of the moment lies outside the spheres of the atoms that count as magnetic, so these energies aren't couplings between those atoms' spins.", "In its magnetic order, a distortion strains the crystal by up to 0.3%, which is averaged out in the structure that is given."]}}